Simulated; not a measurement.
{"material": "amorphous Hf₀.₉Sr₀.₁O₁.₉ on monolayer MoS₂", "family": "amorphous insulators on monolayer channels", "design": {"channel": "MoS2", "host": "Hf", "guest": "Sr", "share": 0.1, "nitrogen": 0}, "what": "one cell of amorphous Hf₀.₉Sr₀.₁O₁.₉", "formula": "Hf31Sr3O65", "method": "Quenched from the melt with the learned potential PET-MAD, which also gave the vibrations, and relaxed with its cell in r²SCAN (our DFT code). The gap with vibrations is from one snapshot, so its difference from the gap at rest is noisy. A gap is at Γ. It passes over one filled level for every 20 anions, and up to as many empty ones that are spread over fewer than ten atoms. The optical permittivity is from r²SCAN in VASP.", "check_against_measurements": {"summary": "This method failed its check, against 20 barriers for holes by photoemission on MoS₂ and WS₂ of one or more layers. A change of insulator was 1.31 eV off (root mean square), where 0.5 was allowed and predicting no change gives 1.28. The values were 1.0 eV off, and the worst, one each of TiO₂ and ZnO, 2.5 eV. Three changes of channel on silica were 0.95 eV off, against 0.57. Six conduction edges by internal photoemission were from 0.4 eV too low to 1.4 eV too high. These figures are from before hydrogen was tethered to the anions in the melt. The channel's gap, which the barrier for electrons subtracts, is unchecked, as are the density, the permittivity and the bonds.", "properties": {}}, "caveats": ["By our own rule, a cell is partly crystallised if its cations' strongest Bragg peak is over half a perfect crystal's. Glassy ones have 0.15 to 0.4 of it, and some lie between.", "The hybrid's gaps of these glasses can miss those of real films by about 2 eV either way. Silica's is 9.9 eV against a measured 8.9 (Afanas'ev and Stesmans, 2000)."], "quench_ps": 13.8, "partly_crystallised": false, "density_g_cm3": 8.205, "optical_permittivity_zz": 3.775, "gap_ev": {"r2scan": 4.778, "hse06": 5.817, "dielectric_dependent_pbe0": 6.702, "dielectric_dependent_pbe0_with_vibrations": 6.291}, "cations": {"Hf": {"anions_around": 6.226, "median_bond_angstrom": 2.114}, "Sr": {"anions_around": 5.667, "median_bond_angstrom": 2.551}}, "largest_force_left_ev_angstrom": 0.018, "structure_from_learned_potential": {"lattice_angstrom": [[11.192, 0.0, 0.0], [0.0, 11.192, 0.0], [0.0, 0.0, 11.192]], "sites_fractional": [["O", 0.4861, 0.1721, 0.6682], ["Hf", 0.9274, 0.7639, 0.4315], ["O", 0.5536, 0.083, 0.4329], ["O", 0.5603, 0.5882, 0.2831], ["Hf", 0.9803, 0.2495, 0.5253], ["Sr", 0.3992, 0.8587, 0.4832], ["O", 0.2729, 0.5172, 0.7288], ["Hf", 0.9399, 0.4191, 0.8369], ["O", 0.6093, 0.4214, 0.433], ["O", 0.0555, 0.0537, 0.2144], ["Hf", 0.5244, 0.1111, 0.2468], ["O", 0.7808, 0.73, 0.3248], ["O", 0.1385, 0.2126, 0.4716], ["O", 0.8477, 0.0483, 0.8209], ["O", 0.4351, 0.6802, 0.7371], ["Hf", 0.6261, 0.6625, 0.4327], ["Hf", 0.6764, 0.8553, 0.235], ["Hf", 0.348, 0.0766, 0.7497], ["O", 0.0541, 0.6324, 0.4662], ["Hf", 0.2262, 0.425, 0.1283], ["O", 0.4111, 0.3911, 0.1552], ["O", 0.7799, 0.8204, 0.7993], ["O", 0.7772, 0.5976, 0.5252], ["Hf", 0.5219, 0.2622, 0.5116], ["O", 0.0203, 0.7569, 0.2626], ["O", 0.9042, 0.3947, 0.4698], ["O", 0.989, 0.2979, 0.7019], ["O", 0.9713, 0.846, 0.9986], ["O", 0.3844, 0.1149, 0.1244], ["Sr", 0.1057, 0.666, 0.684], ["O", 0.7051, 0.2347, 0.5477], ["O", 0.4896, 0.9454, 0.7296], ["Hf", 0.4523, 0.4536, 0.3233], ["O", 0.9432, 0.6014, 0.8052], ["O", 0.2561, 0.7563, 0.3188], ["O", 0.7446, 0.8043, 0.0802], ["O", 0.3016, 0.9749, 0.8916], ["O", 0.8562, 0.2812, 0.1775], ["O", 0.819, 0.0735, 0.0628], ["Hf", 0.8904, 0.1199, 0.2243], ["Hf", 0.3419, 0.6605, 0.8895], ["Hf", 0.6371, 0.4366, 0.8424], ["Hf", 0.0094, 0.1403, 0.807], ["O", 0.881, 0.1481, 0.4054], ["O", 0.1031, 0.4226, 0.9036], ["O", 0.2199, 0.2076, 0.7661], ["Hf", 0.8124, 0.9239, 0.9626], ["O", 0.6261, 0.9586, 0.9128], ["Hf", 0.1459, 0.6198, 0.316], ["Hf", 0.7491, 0.4167, 0.5433], ["O", 0.2741, 0.4938, 0.3002], ["O", 0.4729, 0.2627, 0.3332], ["O", 0.4502, 0.3813, 0.8586], ["O", 0.4511, 0.6266, 0.4899], ["O", 0.6094, 0.1914, 0.1164], ["O", 0.5263, 0.9385, 0.165], ["O", 0.8321, 0.9141, 0.4885], ["Hf", 0.1965, 0.1326, 0.1038], ["Hf", 0.6233, 0.097, 0.7797], ["O", 0.0936, 0.5458, 0.1601], ["O", 0.9213, 0.2505, 0.9186], ["O", 0.814, 0.4461, 0.961], ["Hf", 0.2589, 0.3712, 0.8422], ["O", 0.2989, 0.5206, 0.9834], ["O", 0.615, 0.3893, 0.0168], ["O", 0.7123, 0.0147, 0.645], ["O", 0.2173, 0.9287, 0.1011], ["Hf", 0.4544, 0.9658, 0.9967], ["Sr", 0.9099, 0.6441, 0.0797], ["O", 0.2786, 0.2777, 0.9997], ["O", 0.5776, 0.8253, 0.3818], ["O", 0.5743, 0.4287, 0.6617], ["O", 0.4722, 0.1267, 0.8999], ["O", 0.2603, 0.0003, 0.3642], ["Hf", 0.7942, 0.6503, 0.7081], ["O", 0.6855, 0.2499, 0.8444], ["Hf", 0.151, 0.8927, 0.2656], ["O", 0.4576, 0.7875, 0.9471], ["Hf", 0.7314, 0.0632, 0.4712], ["O", 0.1927, 0.7438, 0.871], ["O", 0.0979, 0.0893, 0.9595], ["O", 0.9239, 0.7605, 0.6231], ["O", 0.1473, 0.2769, 0.186], ["O", 0.0594, 0.8985, 0.4387], ["Hf", 0.7687, 0.2736, 0.0243], ["Hf", 0.4692, 0.2831, 0.0213], ["Hf", 0.1285, 0.902, 0.9323], ["Hf", 0.151, 0.0395, 0.5007], ["O", 0.7275, 0.0228, 0.2814], ["Hf", 0.4263, 0.5207, 0.6269], ["O", 0.9855, 0.0813, 0.6148], ["O", 0.3879, 0.3886, 0.5105], ["O", 0.2698, 0.9874, 0.6166], ["O", 0.7896, 0.4547, 0.719], ["O", 0.6382, 0.7424, 0.6232], ["Hf", 0.5775, 0.7965, 0.7825], ["O", 0.6543, 0.6182, 0.8323], ["Hf", 0.88, 0.9308, 0.6731], ["O", 0.0464, 0.9418, 0.7764]]}, "structure_after_r2scan": {"lattice_angstrom": [[11.185, -0.251, -0.011], [-0.251, 10.989, -0.157], [-0.011, -0.157, 11.264]], "sites_fractional": [["O", 0.4879, 0.165, 0.6694], ["Hf", 0.9237, 0.7505, 0.436], ["O", 0.5239, 0.0736, 0.4307], ["O", 0.5431, 0.6405, 0.2635], ["Hf", 0.9689, 0.2394, 0.5294], ["Sr", 0.3949, 0.8701, 0.4499], ["O", 0.2814, 0.5059, 0.7222], ["Hf", 0.9373, 0.417, 0.8335], ["O", 0.6273, 0.4884, 0.419], ["O", 0.0422, 0.0548, 0.2156], ["Hf", 0.5368, 0.112, 0.243], ["O", 0.7728, 0.7192, 0.323], ["O", 0.1297, 0.2159, 0.4803], ["O", 0.8403, 0.051, 0.824], ["O", 0.441, 0.6744, 0.7402], ["Hf", 0.6407, 0.6788, 0.4568], ["Hf", 0.6294, 0.7925, 0.2213], ["Hf", 0.3527, 0.0639, 0.7506], ["O", 0.0601, 0.63, 0.4664], ["Hf", 0.2363, 0.4269, 0.1326], ["O", 0.4201, 0.3976, 0.1579], ["O", 0.7803, 0.8227, 0.8032], ["O", 0.8001, 0.6121, 0.5293], ["Hf", 0.5133, 0.2466, 0.5107], ["O", 0.0118, 0.7453, 0.2667], ["O", 0.9041, 0.3902, 0.4744], ["O", 0.9748, 0.2877, 0.7042], ["O", 0.9676, 0.8417, 0.0064], ["O", 0.3885, 0.1155, 0.1233], ["Sr", 0.1129, 0.6568, 0.6768], ["O", 0.6887, 0.246, 0.517], ["O", 0.4954, 0.9382, 0.7369], ["Hf", 0.4628, 0.4668, 0.3229], ["O", 0.9509, 0.6027, 0.8061], ["O", 0.2495, 0.7682, 0.3101], ["O", 0.7362, 0.7981, 0.0805], ["O", 0.3032, 0.9676, 0.895], ["O", 0.8495, 0.2905, 0.1871], ["O", 0.8236, 0.0777, 0.0655], ["Hf", 0.8792, 0.1266, 0.2323], ["Hf", 0.3379, 0.6572, 0.8854], ["Hf", 0.6363, 0.434, 0.8405], ["Hf", 0.0129, 0.1403, 0.8163], ["O", 0.8712, 0.1244, 0.4168], ["O", 0.1064, 0.4198, 0.8795], ["O", 0.2212, 0.1941, 0.7661], ["Hf", 0.8129, 0.9223, 0.9718], ["O", 0.6282, 0.9558, 0.9192], ["Hf", 0.1475, 0.6202, 0.3141], ["Hf", 0.7477, 0.4243, 0.5343], ["O", 0.2854, 0.5068, 0.3004], ["O", 0.5124, 0.2775, 0.326], ["O", 0.4545, 0.3767, 0.8583], ["O", 0.4546, 0.6376, 0.4863], ["O", 0.6104, 0.1852, 0.0976], ["O", 0.5135, 0.9262, 0.1697], ["O", 0.8213, 0.8931, 0.4951], ["Hf", 0.1976, 0.1315, 0.1116], ["Hf", 0.6321, 0.0912, 0.785], ["O", 0.1007, 0.5421, 0.1571], ["O", 0.9263, 0.2545, 0.9279], ["O", 0.8202, 0.4525, 0.963], ["Hf", 0.2636, 0.3635, 0.8414], ["O", 0.3015, 0.5169, 0.9811], ["O", 0.6194, 0.3935, 0.0161], ["O", 0.7133, 0.0289, 0.6374], ["O", 0.2067, 0.9299, 0.1041], ["Hf", 0.455, 0.9674, 0.0001], ["Sr", 0.9055, 0.6388, 0.0894], ["O", 0.2786, 0.277, 0.0024], ["O", 0.6052, 0.8546, 0.3978], ["O", 0.5728, 0.4285, 0.6527], ["O", 0.4761, 0.1253, 0.8982], ["O", 0.2464, 0.0141, 0.3589], ["Hf", 0.8072, 0.6528, 0.7165], ["O", 0.6931, 0.2539, 0.8417], ["Hf", 0.1317, 0.8975, 0.2651], ["O", 0.4581, 0.7823, 0.9514], ["Hf", 0.7087, 0.0246, 0.4561], ["O", 0.1914, 0.7407, 0.868], ["O", 0.1008, 0.0907, 0.9661], ["O", 0.9378, 0.7676, 0.6325], ["O", 0.1561, 0.2798, 0.196], ["O", 0.0513, 0.8995, 0.4389], ["Hf", 0.7726, 0.278, 0.028], ["Hf", 0.4716, 0.2825, 0.0218], ["Hf", 0.1247, 0.8986, 0.9354], ["Hf", 0.15, 0.0406, 0.5064], ["O", 0.7072, 0.049, 0.2736], ["Hf", 0.4308, 0.5232, 0.6183], ["O", 0.9933, 0.0724, 0.6204], ["O", 0.3994, 0.3901, 0.4909], ["O", 0.2742, 0.9777, 0.6099], ["O", 0.789, 0.4557, 0.7133], ["O", 0.6447, 0.7366, 0.6305], ["Hf", 0.5816, 0.7915, 0.7943], ["O", 0.6599, 0.618, 0.8359], ["Hf", 0.8761, 0.9348, 0.6735], ["O", 0.0377, 0.9467, 0.7901]]}, "run_times": ["r²SCAN and HSE06 on the channel in our DFT code, 2 runs (3 to 12 atoms): 8 to 30 s each on 16 vCPUs (AMD EPYC, Intel Xeon).", "melt, quench and vibrations of the glass with PET-MAD, 6 runs (99 atoms): 795 to 2,281 s each on 4 vCPUs (AMD EPYC, Intel Xeon).", "r²SCAN relaxation of the glass in our DFT code, 6 runs (99 atoms): 167 to 501 s each on 16 vCPUs (AMD EPYC, Intel Xeon).", "levels of the glass in our DFT code, once with HSE06 and twice with dielectric-dependent PBE0, 6 runs (99 atoms): 521 to 1,054 s each on 16 vCPUs (AMD EPYC).", "melt and quench of the film with PET-MAD, 16 runs (122 atoms): 1,901 to 2,333 s each on 4 vCPUs (AMD EPYC).", "relaxation of the sheet on the film with PET-MAD and D3, 16 runs (158 atoms): 383 to 559 s each on 4 vCPUs (AMD EPYC).", "r²SCAN+rVV10 relaxation of the stack in our DFT code, 15 runs (158 atoms): 84 to 326 s each on 16 vCPUs (AMD EPYC, Intel Xeon).", "r²SCAN+rVV10 relaxation of the stack in our DFT code, with no result as it stopped with an error, 2 runs: 316 to 386 s each on 16 vCPUs (AMD EPYC, Intel Xeon)."]}